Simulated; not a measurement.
{"formula": "Al7BN8", "space_group": "Cm", "property": "a dopant's or impurity's charge states, levels and formation energy", "of": {"defect": "C on B's site"}, "series": ["Guests on B's site in Al7BN8 (Cm)", "C on B's site in different crystals"], "results": {"r²SCAN": {"method": {"name": "r²SCAN supercell at one k-point, searched from several starting structures in PBEsol, corrected for its size, and set against HSE06's band edges, with the energies of the states that are stable or nearly so from a larger supercell of 240 atoms", "program": "VASP 6.6.1 for the supercells and the alignment of the band edges, and our DFT code for the host's permittivities, gap in HSE06 and competing phases, with our own scripts for the search, the relaxations and the size correction", "known_error": "As it's run here, 16 levels of single donors were 0.12 eV from measured ones on average, or 39% of their mean depth. It gave no value for 4 more, which may be the harder ones. The tests of the method as it's run here weren't blind: the calculation, and our rules for which values count, were refined after results on those cases had been seen, though nothing was fitted to them. With earlier builds and no larger supercell, a blind test missed our pass mark on 20 donors, whose depths were 0.15 eV from measured ones on average (75% of the mean depth). Formation energies were checked only for 8 interstitial 3d metals in Si, and were 0.43 eV (16%) from measured ones on average, and mostly too low.", "formation_energies": "They are VASP's, all lowered by 0.07 eV, which is our DFT code's difference from it on single points at a charge of +1, each with its own elements. That is because VASP's PAW files here are lighter."}, "values": {"host_band_gap_in_HSE06_eV": 5.08, "stable_charges": [1, 0, -2], "further_charges_may_be_stable": true, "transition_levels": [{"charges": "+1/0", "above_valence_band_eV": 3.1, "below_conduction_band_eV": 1.99}, {"charges": "0/-2", "above_valence_band_eV": 3.93, "below_conduction_band_eV": 1.16}], "formation_energy_with_fermi_level_at_valence_band_top_eV": {"+1": 0.23, "0": 3.33, "-1": 7.34, "-2": 11.18, "-3": 16.5}, "formation_energy_with_fermi_level_in_mid_gap_eV": 2.77, "growth_for_these_energies": {"favours_the_defect": "most", "chemical_potentials_from_elements_at_0_K_eV": {"C": 0.0, "B": -1.72}, "in_equilibrium_with": ["the phases into which the crystal would decompose, in its place", "elemental C", "N₂ gas at 1000 K and 1 bar", "solid BN from the Materials Project"]}, "unpaired_electrons": {"+1": 0, "0": 1, "-2": 1}, "capture_of_a_carrier": {"charge_before": 0, "captures": "hole", "zero_phonon_line_eV": 3.1, "relaxation_energy_eV": 0.82, "mean_phonon_energy_meV": 91, "huang_rhys_factor": 9.0, "classical_barrier_to_nonradiative_capture_eV": 1.59, "emission_peak_if_radiative_eV": 2.28, "emission_width_at_300_K_eV": 0.66}}, "bader_charges": {"method": "Bader's partition of r²SCAN's density in our DFT code, on VASP's structures and spins, in units of e. They are usually much smaller than formal charges.", "by_the_cell's_charge": {"+1": {"guest": 1.19, "atom_that_it_replaces": 2.16, "nearest_neighbours": [{"element": "N", "count": 3, "mean_charge": -1.85, "in_the_perfect_crystal": -2.41}]}, "0": {"guest": 0.83, "atom_that_it_replaces": 2.16, "nearest_neighbours": [{"element": "N", "count": 3, "mean_charge": -1.96, "in_the_perfect_crystal": -2.41}]}, "−2": {"guest": -0.12, "atom_that_it_replaces": 2.16, "nearest_neighbours": [{"element": "N", "count": 2, "mean_charge": -2.03, "in_the_perfect_crystal": -2.41}]}}}, "second_code": {"method": "Our DFT code repeated the stable states in r²SCAN as single points on VASP's structures and spins, with its own PAW files and its own energies of the elements. It then searched each for a lower electronic state, with the spin free and the atoms held. The structures, the band edges, any change in a larger supercell and any hydrogen-like estimate are taken from the first calculation, so those aren't checked.", "levels_above_valence_band": {"(+1/0)": {"VASP_eV": 3.1, "dft_eV": 3.16, "difference_as_percent_of_the_gap": 1.3}, "(0/−2)": {"VASP_eV": 3.93, "dft_eV": 3.92, "difference_as_percent_of_the_gap": -0.2}}, "formation_energy_from_the_elements_in_mid_gap": {"VASP_eV": 4.56, "dft_eV": 4.49, "difference_as_percent": -1.6}, "search_by_charge": {"+1": "It found no state more than 0.05 eV lower.", "0": "It found no state more than 0.05 eV lower.", "−2": "It found no state more than 0.05 eV lower."}}, "g0w0": {"method": "Our DFT code ran G₀W₀ from r²SCAN, without spin–orbit coupling, on the host's own cell, with a k-mesh of 3×3×3, and on the defect's closed shells, with the supercell's 96 sites and one k-point. A closed shell's quasiparticle gives the level with the atoms held, and our own code corrects that for the cell's size, taking its charge as a point. VASP's energy of the relaxation that follows is added where an electron leaves, and subtracted where one arrives. A level that takes several electrons at once is the mean of its steps. These levels weren't converged in the cell's size or checked against measurements, and a d or f level can depend strongly on the functional from which G₀W₀ starts.", "host's_gap_eV": 5.84, "levels": {"(+1/0)": {"r²SCAN's_level_as_percent_of_HSE06's_gap": 61, "G₀W₀'s_level_above_its_valence_band_eV": 3.48, "as_percent_of_its_gap": 60, "steps": [{"from_charge": 1, "to_charge": 0, "G₀W₀'s_level_with_the_atoms_held_eV": 4.26, "r²SCAN's_relaxation_energy_eV": 0.77}]}}}}, "HSE06": {"method": {"name": "HSE06 supercell at one k-point, with the atoms relaxed from where r²SCAN left them after a search in PBEsol, and corrected for its size, with r²SCAN's changes of energy in a larger supercell of 240 atoms", "program": "Our DFT code, after the semilocal runs in VASP 6.6.1, with our own scripts for the search, the relaxations and the size correction", "known_error": "As it's run here, 19 levels of single donors were 0.10 eV from measured ones on average, or 32% of their mean depth. It gave no value for 1 more, which may be the harder ones. The tests of the method as it's run here weren't blind: the calculation, and our rules for which values count, were refined after results on those cases had been seen, though nothing was fitted to them. With an earlier build of VASP, no larger supercell and the atoms held, a blind test missed our pass mark on 20 donors, whose depths were 0.13 eV from measured ones on average (59% of the mean depth)."}, "values": {"host_band_gap_eV": 5.04, "stable_charges": [1, 0, -2], "further_charges_may_be_stable": true, "transition_levels": [{"charges": "+1/0", "above_valence_band_eV": 3.12, "below_conduction_band_eV": 1.92}, {"charges": "0/-2", "above_valence_band_eV": 3.86, "below_conduction_band_eV": 1.18}], "capture_of_a_carrier": {"charge_before": 0, "captures": "hole", "zero_phonon_line_eV": 3.12, "relaxation_energy_eV": 0.9, "mean_phonon_energy_meV": 94, "huang_rhys_factor": 9.5, "classical_barrier_to_nonradiative_capture_eV": 1.37, "emission_peak_if_radiative_eV": 2.22, "emission_width_at_300_K_eV": 0.7}}, "second_code": {"method": "For a random sample, VASP repeated this study in HSE06 with its own PAW files, from the same structures of r²SCAN's, which it relaxed. It shares the host's gap, the step from the supercell's k-point to the valence-band top, the permittivity and r²SCAN's changes in a larger supercell. It tried only the spins that r²SCAN had, and made no search for a lower state.", "levels_above_valence_band": {"(+1/0)": {"dft_eV": 3.12, "VASP_eV": 3.1, "difference_as_percent_of_the_gap": -0.5}, "(0/−2)": {"dft_eV": 3.86, "VASP_eV": 3.88, "difference_as_percent_of_the_gap": 0.3}}, "formation_energy_from_the_elements_in_mid_gap": {"dft_eV": 4.49, "VASP_eV": 4.53, "difference_as_percent": 1.0}}}, "DD-RSH-CAM": {"method": {"name": "DD-RSH-CAM supercell at one k-point, with the atoms relaxed from where r²SCAN left them after a search in PBEsol, and corrected for its size, with r²SCAN's changes of energy in a larger supercell of 240 atoms", "program": "Our DFT code, after the semilocal runs in VASP 6.6.1, with our own scripts for the search, the relaxations and the size correction", "known_error": "As it's run here, 20 levels of single donors were 0.15 eV from measured ones on average, or 50% of their mean depth, and mostly too deep. The tests of the method as it's run here weren't blind: the calculation, and our rules for which values count, were refined after results on those cases had been seen, though nothing was fitted to them. With an earlier build of VASP, no larger supercell and the atoms held, a blind test missed our pass mark on 17 donors, whose depths were 0.19 eV from measured ones on average (79% of the mean depth)."}, "values": {"host_band_gap_eV": 5.89, "stable_charges": [1, 0, -2, -3], "transition_levels": [{"charges": "+1/0", "above_valence_band_eV": 3.74, "below_conduction_band_eV": 2.16}, {"charges": "0/-2", "above_valence_band_eV": 4.43, "below_conduction_band_eV": 1.47}, {"charges": "-2/-3", "above_valence_band_eV": 5.81, "below_conduction_band_eV": 0.08}], "capture_of_a_carrier": {"charge_before": 0, "captures": "hole", "zero_phonon_line_eV": 3.74, "relaxation_energy_eV": 1.01, "mean_phonon_energy_meV": 95, "huang_rhys_factor": 10.6, "classical_barrier_to_nonradiative_capture_eV": 1.85, "emission_peak_if_radiative_eV": 2.73, "emission_width_at_300_K_eV": 0.75}}, "second_code": {"method": "For a random sample, VASP repeated this study in DD-RSH-CAM with its own PAW files, from the same structures of r²SCAN's, which it relaxed. It shares the host's gap, the step from the supercell's k-point to the valence-band top, the permittivity and r²SCAN's changes in a larger supercell. It tried only the spins that r²SCAN had, and made no search for a lower state.", "levels_above_valence_band": {"(+1/0)": {"dft_eV": 3.74, "VASP_eV": 3.66, "difference_as_percent_of_the_gap": -1.3}, "(0/−2)": {"dft_eV": 4.43, "VASP_eV": 4.44, "difference_as_percent_of_the_gap": 0.2}, "(−2/−3)": {"dft_eV": 5.81, "VASP_eV": 5.83, "difference_as_percent_of_the_gap": 0.4}}}}}, "agreement": "The functionals r²SCAN, HSE06 and DD-RSH-CAM agree that this defect can turn positive (a donor level) or negative (an acceptor level), but not on its charges: in r²SCAN and HSE06 it is stable at a charge of +1, 0 and −2; in DD-RSH-CAM at +1, 0, −2 and −3. A level counts here however deep it is, and needn't dope the crystal. Further charges may be stable in r²SCAN and HSE06. Of the levels that can be compared, (+1/0) differs most: r²SCAN, HSE06 and DD-RSH-CAM put it 61%, 62% and 63% of the way up their gaps, and differ by 2% of the gap. These results aren't independent: the hybrids start from r²SCAN's structures and spins, or from each other's, and try no other charge, and r²SCAN takes HSE06's band edges.", "formation_energy_from_the_elements_in_mid_gap": {"about": "The guest comes from its element at 0 K, and any atom that it replaces returns to its own, so no compound limits their chemical potentials. The Fermi level is in the middle of HSE06's gap, and each method has its own lowest charge there. The elements have r²SCAN's structures and magnetic orders in each method, but for weak moments and moves worth under 0.05 eV, and any change that r²SCAN found in a larger supercell is added in each. Unless it's noted otherwise, the r²SCAN and rev-vdW-DF2 values are VASP's, shifted by our DFT code's difference from it on single points in r²SCAN. The HSE06 value comes from the same code and supercells as its levels, with no dispersion forces. The rev-vdW-DF2 value comes from single points in VASP on r²SCAN's structures and spins, at each charge within 0.5 eV of the lowest in r²SCAN. HSE06's and rev-vdW-DF2's formation energies haven't been checked against measurements.", "r²SCAN": {"program": "VASP, shifted towards our DFT code", "charge": 1, "energy_eV": 4.49}, "HSE06": {"program": "our DFT code", "charge": 1, "energy_eV": 4.49, "by_charge_with_fermi_level_at_valence_band_top_eV": {"+1": 1.96, "0": 5.08, "−2": 12.81}}, "rev-vdW-DF2": {"program": "VASP, shifted towards our DFT code", "charge": 1, "energy_eV": 4.36}, "agreement": {"on_the_sign": "they agree", "spread_eV": 0.13, "spread_as_percent_of_the_mean_size": 3}}, "explaining_quantities": {"about": "These are for the first supercell, and the charges that came out stable, except those whose energy is only an estimate. Each functional relaxes from the last one's structure, and stops once it's predicted to gain under 8 meV more (16 in r²SCAN, after its first step), so distances may be a few hundredths of an Å off its own minimum, or still the last one's. One k-point can split bonds that should be equal, by as much as 6% for a soft centre in a narrow gap, and so a splitting of that size doesn't show a real distortion. A guest's move off its site may be false too. Orbitals are Kohn–Sham ones at the supercell's one k-point, which misses the band edges, and count from that functional's own valence-band top with no correction for the cell's charge, so they aren't transition levels. The nearest atoms needn't all be bonded.", "host_band_edges_on_r²SCAN's_structure_with_the_mean_potentials_aligned": {"r²SCAN": {"valence_band_top_eV": 0.0, "conduction_band_bottom_eV": 4.35}, "HSE06": {"valence_band_top_eV": -0.65, "conduction_band_bottom_eV": 4.43}}, "host_static_permittivity_in_r²SCAN_principal_values": [8.9, 9.5, 9.6], "r²SCAN": {"moments_and_shares": "within VASP's atomic spheres", "nearest_atoms_of_the_replaced_atom_Å": {"N": [1.63, 1.68, 1.71, 1.71]}, "by_charge": {"+1": {"nearest_atoms_Å": {"N": [1.42, 1.42, 1.44], "Al": [2.74]}, "guest_off_its_site_Å": 0.5, "largest_move_of_a_host_atom_Å": 0.54, "the_cell's_moment_μB": 0, "highest_filled_orbital": {"eV": 0.41, "percent_on_the_guest": 0}, "lowest_empty_orbital": {"eV": 3.04, "percent_on_the_guest": 53}}, "0": {"nearest_atoms_Å": {"N": [1.48, 1.5, 1.51], "Al": [2.73]}, "guest_off_its_site_Å": 0.48, "largest_move_of_a_host_atom_Å": 0.68, "the_cell's_moment_μB": 1, "moment_on_the_guest_μB": 0.46, "highest_filled_orbital": {"eV": 2.37, "percent_on_the_guest": 53}, "lowest_empty_orbital": {"eV": 4.6, "percent_on_the_guest": 43}}, "-2": {"nearest_atoms_Å": {"N": [1.53, 1.54], "Al": [2.21, 2.3]}, "guest_off_its_site_Å": 0.92, "largest_move_of_a_host_atom_Å": 1.13, "the_cell's_moment_μB": 1, "moment_on_the_guest_μB": 0.43, "highest_filled_orbital": {"eV": 2.33, "percent_on_the_guest": 57}, "lowest_empty_orbital": {"eV": 4.56, "percent_on_the_guest": 54}}}}, "HSE06": {"moments_and_shares": "Hirshfeld's and Voronoi's, in our DFT code", "nearest_atoms_of_the_replaced_atom_Å": {"N": [1.63, 1.68, 1.71, 1.71]}, "by_charge": {"+1": {"nearest_atoms_Å": {"N": [1.41, 1.41, 1.42], "Al": [2.73]}, "guest_off_its_site_Å": 0.52, "largest_move_of_a_host_atom_Å": 0.57, "the_cell's_moment_μB": 0, "highest_filled_orbital": {"eV": 0.42, "percent_on_the_guest": 1}, "lowest_empty_orbital": {"eV": 4.0, "percent_on_the_guest": 39}}, "0": {"nearest_atoms_Å": {"N": [1.47, 1.49, 1.5], "Al": [2.73]}, "guest_off_its_site_Å": 0.47, "largest_move_of_a_host_atom_Å": 0.71, "the_cell's_moment_μB": 1, "moment_on_the_guest_μB": 0.53, "highest_filled_orbital": {"eV": 2.55, "percent_on_the_guest": 44}, "lowest_empty_orbital": {"eV": 5.24, "percent_on_the_guest": 32}}, "-2": {"nearest_atoms_Å": {"N": [1.52, 1.53], "Al": [2.21, 2.3]}, "guest_off_its_site_Å": 0.93, "largest_move_of_a_host_atom_Å": 1.14, "the_cell's_moment_μB": 1, "moment_on_the_guest_μB": 0.57, "highest_filled_orbital": {"eV": 2.46, "percent_on_the_guest": 51}, "lowest_empty_orbital": {"eV": 5.26, "percent_on_the_guest": 42}}}}, "DD-RSH-CAM": {"moments_and_shares": "Hirshfeld's and Voronoi's, in our DFT code", "nearest_atoms_of_the_replaced_atom_Å": {"N": [1.63, 1.68, 1.71, 1.71]}, "by_charge": {"+1": {"nearest_atoms_Å": {"N": [1.4, 1.41, 1.41], "Al": [2.72]}, "guest_off_its_site_Å": 0.54, "largest_move_of_a_host_atom_Å": 0.58, "the_cell's_moment_μB": 0, "highest_filled_orbital": {"eV": 0.48, "percent_on_the_guest": 1}, "lowest_empty_orbital": {"eV": 5.1, "percent_on_the_guest": 38}}, "0": {"nearest_atoms_Å": {"N": [1.48, 1.49, 1.5], "Al": [2.74]}, "guest_off_its_site_Å": 0.46, "largest_move_of_a_host_atom_Å": 0.73, "the_cell's_moment_μB": 1, "moment_on_the_guest_μB": 0.55, "highest_filled_orbital": {"eV": 2.58, "percent_on_the_guest": 44}, "lowest_empty_orbital": {"eV": 6.28, "percent_on_the_guest": 22}}, "-2": {"nearest_atoms_Å": {"N": [1.52, 1.53], "Al": [2.22, 2.3]}, "guest_off_its_site_Å": 0.93, "largest_move_of_a_host_atom_Å": 1.12, "the_cell's_moment_μB": 1, "moment_on_the_guest_μB": 0.58, "highest_filled_orbital": {"eV": 2.52, "percent_on_the_guest": 51}, "lowest_empty_orbital": {"eV": 6.33, "percent_on_the_guest": 38}}, "-3": {"nearest_atoms_Å": {"N": [1.59, 1.6], "Al": [2.04, 2.12]}, "guest_off_its_site_Å": 0.98, "largest_move_of_a_host_atom_Å": 1.27, "the_cell's_moment_μB": 0, "highest_filled_orbital": {"eV": 3.69, "percent_on_the_guest": 52}, "lowest_empty_orbital": {"eV": 6.75, "percent_on_the_guest": 1}}}}}, "structure": {"host": {"relaxed_in": "r²SCAN", "relaxed_by": "our DFT code", "cell": {"a": 9.766, "b": 6.092, "c": 7.183, "beta": 132.7}, "sites": [["Al", "2a", 0, 0, 0], ["Al", "2a", 0.0951, 0, 0.6771], ["Al", "2a", 0.5158, 0, 0.004], ["Al", "4b", 0.2637, 0.2519, 0.5113], ["Al", "4b", 0.3422, 0.2447, 0.1726], ["B", "2a", 0.5887, 0, 0.6741], ["N", "2a", 0.3234, 0, 0.0039], ["N", "2a", 0.4203, 0, 0.671], ["N", "2a", 0.7938, 0, 0.9766], ["N", "2a", 0.9055, 0, 0.6749], ["N", "4b", 0.0727, 0.2707, 0.5221], ["N", "4b", 0.1504, 0.2458, 0.1743]], "starting_structure": "an ordered model of a disordered alloy, made by putting other elements into a structure from the Materials Project or the Crystallography Open Database and relaxing it with the learned potential PET-OMat"}, "defect_in_r²SCAN": {"supercell_vectors_Å": [[9.766, 0.0, 0.005], [4.883, -9.137, 0.003], [-0.018, 0.0, -10.558]], "the_16_nearest_atoms_from_the_guest_by_charge_Å": {"+1": [["N", -1.37, -0.3, -0.18], ["N", 0.61, -0.32, 1.24], ["N", 0.64, 0.92, -0.9], ["Al", 0.15, 2.73, -0.17], ["N", 0.87, -2.27, -1.3], ["Al", -2.23, -0.4, 1.57], ["Al", 0.15, 1.23, 2.47], ["Al", -2.29, 1.18, -1.13], ["Al", 2.58, -0.41, 1.44], ["Al", 2.66, 1.06, -1.07], ["Al", 0.14, 1.04, -2.9], ["Al", 0.15, -2.01, 2.37], ["N", -1.67, 2.64, -0.23], ["Al", -2.18, -1.98, -1.11], ["N", 0.81, 2.66, 1.53], ["N", -1.71, 1.15, 2.42]], "0": [["N", -1.44, 0.3, -0.18], ["N", 0.61, 0.3, 1.34], ["N", 0.66, -1.0, -0.92], ["Al", 0.15, -2.72, -0.17], ["Al", -2.23, 0.38, 1.56], ["Al", 0.15, -1.22, 2.46], ["Al", -2.3, -1.18, -1.08], ["N", 0.91, 2.37, -1.35], ["Al", 2.55, 0.41, 1.46], ["Al", 2.62, -1.07, -1.06], ["Al", 0.15, -1.05, -2.85], ["Al", 0.16, 1.96, 2.35], ["Al", -2.16, 1.93, -1.08], ["N", -1.68, -2.66, -0.21], ["N", 0.8, -2.67, 1.54], ["N", -1.73, -1.16, 2.44]], "-2": [["N", -1.35, -0.07, 0.7], ["N", 0.79, 1.32, -0.03], ["Al", 0.34, -1.51, -1.58], ["Al", 0.3, 1.32, -1.86], ["Al", -2.17, 1.44, -0.07], ["Al", -2.1, -1.7, -0.03], ["N", -1.59, 1.37, -1.84], ["N", 1.3, -2.52, -0.4], ["N", -1.56, -1.66, -1.8], ["N", 1.02, -0.16, -2.71], ["Al", 2.74, 1.28, -0.01], ["Al", 0.31, 2.9, 0.88], ["N", 0.93, -0.18, 2.94], ["Al", -1.89, -0.15, 2.55], ["N", -1.53, 2.91, 0.83], ["N", 3.32, -0.25, 0.86]]}}}, "notes": {"on all the methods": ["Charges from +1 to −3 were calculated, in a supercell of 96 atoms whose images lie 9.8 Å apart. There, at one mean-value k-point, away from Γ, VASP relaxed 97 defect structures with PBEsol, and then, with r²SCAN, the best at each charge that the defect held. A relaxation stops, often at its first step in the second functional, once it is predicted to gain under 4 meV more in the first or 8 meV in the second (16 after its first step), and that gain is counted. One that runs out of steps may have up to 50 meV left. The size correction (after Kumagai and Oba) uses a static permittivity of 8.9 to 9.6 by axis. Of the structures in PBEsol, 60 began from random distortions, at charges of +1, 0, −1, −2 and −3. Where PBEsol left other forms near the best there, the lowest few were relaxed in r²SCAN too. Last, four in PBEsol began from the best structure of a nearby charge. That stage, with its finds carried to nearby charges, lowered the first supercell's own state by 0.07 eV at +1, 1.37 eV at −2 and 1.16 eV at −3.", "Only the nearest neighbours are listed, so longer bonds may be left out.", "Every value leaves out spin–orbit coupling, which in r²SCAN hardly changes the host's gap.", "The host was relaxed with its symmetry kept. On a coarser k-mesh that both codes took, VASP's gap with the supercell's PAW files differs from our DFT code's in HSE06 by −0.005 eV (−0.1%), and in DD-RSH-CAM by −0.019 eV (−0.3%).", "DD-RSH-CAM's share of exact exchange comes from the electronic permittivity in r²SCAN, and wasn't made self-consistent. Fitted to the screening in the random-phase approximation on r²SCAN's bands, its inverse range is 1.45 Å⁻¹.", "The search can still miss a lower structure. In 91 settled defects of a random sample, twelve further random starting structures at each charge that they held lowered the least energy at some Fermi level by over 0.1 eV in 11, in r²SCAN's first supercell. The median of those falls was 0.4 eV (17% of the gap), and the largest 1.9 eV. Counting unstable charges too, 27 of 424 states fell by over 0.1 eV. This record's values include no such further random structures.", "At a charge of +1, the stage with random starts replaced the search's earlier state, for a gain of under 0.5 eV. That earlier state didn't go on to any larger supercell or hybrid, where it could be the lower. ", "To scale any error here, 0.1 eV is 2% of this crystal's gap in HSE06. The tests and other runs of ours that the methods' notes cite mostly used earlier builds of the programs."], "on r²SCAN": ["Aligned by the mean electrostatic potential, HSE06's valence-band top lies 0.65 eV below r²SCAN's, and its conduction-band bottom 0.08 eV above r²SCAN's, whose gap is 4.35 eV with the supercell's settings. Unless it is said below, a deep level stays put while those edges move, so its depth changes by that edge's shift.", "With r²SCAN, VASP also relaxed the states that are stable or nearly so in a larger supercell, of 240 atoms whose images lie 14.4 Å apart, and corrected them likewise. That changed their energies by +0.02 eV at +1, +0.03 eV at 0, 0.00 eV at −1, −0.01 eV at −2 and −0.04 eV at −3. The results include those changes, while the structures and the relaxation that follows a capture are the first cell's. Any other charge takes the change of the nearest one that was repeated. Counting from the valence-band top, the first cell alone gave (+1/0) at 3.09 eV; (0/−2) at 3.95 eV.", "The level (0/−2) takes more than one electron at once, but there the charge −1 lies 0.09 eV higher, so near that a negative U isn't shown.", "At a charge of +1, it has 3 N at 1.43 Å, where B had 4 N at 1.63 to 1.71 Å (of which 1 N is now 2.76 Å away), and lies 0.5 Å off the site. At a charge of 0, with one unpaired electron and 80% of the atoms' spin on one C, it has 3 N at 1.48 to 1.51 Å, where B had 4 N at 1.63 to 1.71 Å (of which 1 N is now 2.87 Å away), and lies 0.5 Å off the site. At a charge of −2, with one unpaired electron and 77% of the atoms' spin on one C, it has 2 N at 1.53 Å, where B had 4 N at 1.63 to 1.71 Å (of which 2 N are now 2.87 to 3.09 Å away), and lies 0.9 Å off the site, and one N atom has moved 1.1 Å away from the defect's site.", "At a charge of −1 it or the atoms near it can rearrange, but the best such structure that was found misses being stable by 0.09 eV where it comes nearest: it has 3 N at 1.55 to 1.61 Å, where B had 4 N at 1.63 to 1.71 Å (of which 1 N is now 3.20 Å away), and lies 1.0 Å off the site.", "These energies put the crystal 135 meV per atom above its competing phases of other formulas, so it is taken as level with them, which narrows the chemical potentials' range or fixes them.", "At a charge of 0 the defect can capture a hole from the valence-band top, which frees 3.10 eV. The atoms then move, by 1.0 amu^½ Å in mass-weighted distance, and give 0.82 eV to phonons, so the emission peaks at 2.28 eV. Of that relaxation, 0.24 eV is the correction for the cell's size, mostly for the ions' polarisation beyond it. The motion and its forces are only those within the cell. By the forces that set off that motion, the phonons' mean energy is 91 meV, and so the Huang–Rhys factor is 9.0. That makes the band 0.64 eV wide at half its height in the cold, and 0.66 eV at 300 K. The two states' parabolas cross 1.6 eV up, which is the classical barrier to capture without light. Any error in HSE06's gap passes into these energies. Stiff modes rule the phonons' mean energy, so the Huang–Rhys factor is a lower bound. In our tests of an earlier version of this method in GaN, emission peaks were 0.15 to 0.9 eV too low, or 4 to 26% of its gap.", "N₂ is taken as no richer than at 1000 K and 1 bar, and all else is at 0 K. No growth is in equilibrium with so unstable a crystal. ", "The size correction reaches 1.5 eV in the first supercell, so the energy at a charge of −3 is less sure. HSE06 often makes so wide a gap too narrow, by a few tenths of an eV or, in the widest, by over 2 eV, so levels may lie further from one edge or both than is given, and one just inside the true gap may be missed. The edges' error also passes into the formation energies of charged states, and of those with a shallow or localised carrier.", "The chemical potentials rest on energies at 0 K in r²SCAN, by our DFT code, of the elements, the host and any competing phases, each relaxed within its symmetry and searched for lower magnetic states in small cells. Those phases were picked from lists of known and predicted crystals by earlier calculations and learned potentials' estimates, so one may have been missed. Unmeasured cells that seem to be only the host with a little of the guest weren't counted."], "on HSE06": ["Our DFT code then relaxed the perfect cell and five of the defect's structures in HSE06, on the same lattice. The perfect cell's atoms moved by up to 0.01 Å, which gained 0.01 eV, and the defect's structures were given the same moves beforehand. The valence-band top and the gap of 5.04 eV are HSE06's by our DFT code for the crystal's own cell, whose atoms were relaxed likewise, but on a k-mesh and with its symmetry kept. That narrowed the gap by 0.04 eV.", "At each structure's end our DFT code searched for a lower electronic state, with the net spin free. The atoms were held in that search, so it can miss a state that is lower only once they have moved. For the states that count it found none more than 0.03 eV lower.", "With r²SCAN, VASP also relaxed the states that are stable or nearly so in a larger supercell, of 240 atoms whose images lie 14.4 Å apart, and corrected them likewise. That changed their energies by +0.02 eV at +1, +0.03 eV at 0, 0.00 eV at −1, −0.01 eV at −2 and −0.04 eV at −3. HSE06 wasn't run in that cell, and its energies at those charges are given the same changes. Any other charge takes the change of the nearest one that was repeated.", "As the Fermi level rises through the gap, the defect's charge goes from +1 to 0, then −2. (+1/0) lies 3.12 eV above the valence-band top and 1.92 eV below the conduction-band bottom. (0/−2) lies 3.86 eV above the valence-band top and 1.18 eV below the conduction-band bottom. It takes more than one electron at once, but there the charge −1 lies 0.06 eV higher, so near that a negative U isn't shown.", "Counting from the valence-band top, the study from r²SCAN's energies, in HSE06's gap of 5.08 eV on r²SCAN's structure, has (+1/0) at 3.10 eV; (0/−2) at 3.93 eV.", "At a charge of +1, it has 3 N at 1.41 Å, where B had 4 N at 1.63 to 1.71 Å (of which 1 N is now 2.80 Å away), and lies 0.5 Å off the site. At a charge of 0, with one unpaired electron and 53% of the atoms' spin on one C, it has 3 N at 1.47 to 1.50 Å, where B had 4 N at 1.63 to 1.71 Å (of which 1 N is now 2.89 Å away), and lies 0.5 Å off the site, and one N atom has moved 0.7 Å away from the defect's site. At a charge of −2, with one unpaired electron and 57% of the atoms' spin on one C, it has 2 N at 1.53 Å, where B had 4 N at 1.63 to 1.71 Å (of which 2 N are now 2.89 to 3.11 Å away), and lies 0.9 Å off the site, and one N atom has moved 1.1 Å away from the defect's site.", "At a charge of −1 it can rearrange, but the best such structure that was found misses being stable by 0.06 eV where it comes nearest: it has 3 N at 1.54 to 1.60 Å, where B had 4 N at 1.63 to 1.71 Å (of which 1 N is now 3.21 Å away), and lies 1.0 Å off the site.", "The defect's own relaxation in HSE06 gained 0.02 eV at +1, 0.01 eV at 0, 0.01 eV at −1, 0.01 eV at −2 and 0.02 eV at −3.", "At a charge of 0 the defect can capture a hole from the valence-band top, which frees 3.12 eV. The atoms then move, by 1.0 amu^½ Å in mass-weighted distance, and give 0.90 eV to phonons, so the emission peaks at 2.22 eV. Of that relaxation, 0.24 eV is the correction for the cell's size, mostly for the ions' polarisation beyond it. The motion and its forces are only those within the cell. By the forces that set off that motion, the phonons' mean energy is 94 meV, and so the Huang–Rhys factor is 9.5. That makes the band 0.69 eV wide at half its height in the cold, and 0.70 eV at 300 K. The two states' parabolas cross 1.4 eV up, which is the classical barrier to capture without light. Any error in HSE06's gap passes into these energies. Stiff modes rule the phonons' mean energy, so the Huang–Rhys factor is a lower bound. This hybrid's light, as it's calculated here, wasn't checked against measurement.", "HSE06 often makes so wide a gap too narrow, by a few tenths of an eV or, in the widest, by over 2 eV, so levels may lie further from one edge or both than is given, and one just inside the true gap may be missed."], "on DD-RSH-CAM": ["Our DFT code then relaxed the perfect cell and five of the defect's structures in DD-RSH-CAM, on the same lattice. The perfect cell's atoms hardly moved. The valence-band top and the gap of 5.89 eV are DD-RSH-CAM's by our DFT code for the crystal's own cell, whose atoms were relaxed likewise, but on a k-mesh and with its symmetry kept. That hardly changed the gap. DD-RSH-CAM's share of exact exchange falls from 100% at short range to 23% at long range, which is the inverse of the crystal's electronic permittivity, and is half way between at 0.3 Å.", "At each structure's end our DFT code searched for a lower electronic state, with the net spin free. The atoms were held in that search, so it can miss a state that is lower only once they have moved. For the states that count it found none more than 0.03 eV lower.", "With r²SCAN, VASP also relaxed the states that are stable or nearly so in a larger supercell, of 240 atoms whose images lie 14.4 Å apart, and corrected them likewise. That changed their energies by +0.02 eV at +1, +0.03 eV at 0, 0.00 eV at −1, −0.01 eV at −2 and −0.04 eV at −3. DD-RSH-CAM wasn't run in that cell, and its energies at those charges are given the same changes. Any other charge takes the change of the nearest one that was repeated.", "As the Fermi level rises through the gap, the defect's charge goes from +1 to 0, then −2, then −3. (+1/0) lies 3.74 eV above the valence-band top and 2.16 eV below the conduction-band bottom. (0/−2) lies 4.43 eV above the valence-band top and 1.47 eV below the conduction-band bottom. It takes more than one electron at once (negative U), and there the charge −1 lies 0.17 eV higher. (−2/−3) lies 5.81 eV above the valence-band top and 0.08 eV below the conduction-band bottom.", "Counting from the valence-band top, the study from r²SCAN's energies, in HSE06's gap of 5.1 eV, has (+1/0) at 3.10 eV; (0/−2) at 3.93 eV. That puts (+1/0) 1.99 eV and (0/−2) 1.16 eV below HSE06's conduction-band bottom.", "At a charge of +1, it has 3 N at 1.41 Å, where B had 4 N at 1.63 to 1.71 Å (of which 1 N is now 2.83 Å away), and lies 0.5 Å off the site. At a charge of 0, with one unpaired electron and 55% of the atoms' spin on one C, it has 3 N at 1.48 to 1.50 Å, where B had 4 N at 1.63 to 1.71 Å (of which 1 N is now 2.90 Å away), and lies 0.5 Å off the site, and one N atom has moved 0.7 Å away from the defect's site. At a charge of −2, with one unpaired electron and 59% of the atoms' spin on one C, it has 2 N at 1.53 Å, where B had 4 N at 1.63 to 1.71 Å (of which 2 N are now 2.89 to 3.14 Å away), and lies 0.9 Å off the site, and one N atom has moved 1.1 Å away from the defect's site. At a charge of −3, it has 2 N at 1.60 Å, where B had 4 N at 1.63 to 1.71 Å (of which 2 N are now 3.00 to 3.24 Å away), and lies 1.0 Å off the site, and one N atom has moved 1.3 Å away from the defect's site.", "At a charge of −1 it can rearrange, but the best such structure that was found misses being stable by 0.17 eV where it comes nearest: it has 3 N at 1.54 to 1.61 Å, where B had 4 N at 1.63 to 1.71 Å (of which 1 N is now 3.23 Å away), and lies 1.0 Å off the site.", "The defect's own relaxation in DD-RSH-CAM gained 0.04 eV at +1, 0.02 eV at 0, 0.02 eV at −1, 0.02 eV at −2 and 0.03 eV at −3.", "At a charge of 0 the defect can capture a hole from the valence-band top, which frees 3.74 eV. The atoms then move, by 1.0 amu^½ Å in mass-weighted distance, and give 1.01 eV to phonons, so the emission peaks at 2.73 eV. Of that relaxation, 0.25 eV is the correction for the cell's size, mostly for the ions' polarisation beyond it. The motion and its forces are only those within the cell. By the forces that set off that motion, the phonons' mean energy is 95 meV, and so the Huang–Rhys factor is 11. That makes the band 0.73 eV wide at half its height in the cold, and 0.75 eV at 300 K. The two states' parabolas cross 1.8 eV up, which is the classical barrier to capture without light. Any error in DD-RSH-CAM's gap passes into these energies. Stiff modes rule the phonons' mean energy, so the Huang–Rhys factor is a lower bound. This hybrid's light, as it's calculated here, wasn't checked against measurement.", "That near the conduction-band bottom, and at so high a charge, (−2/−3) may not lie in the gap at all, given the error of the correction for the cell's size.", "In the study in r²SCAN, the last electron at a charge of −3 is bound hardly more deeply, if at all, than one that traps itself in the perfect crystal, which gains perhaps 0.32 eV with its self-interaction avoided. So it may belong or pass to the host, and that charge may not be stable."]}, "run_times": ["HSE06 single point, with a search for lower states, in our DFT code, 2 runs (96 atoms): 156 to 168 s each on 8 vCPUs (AMD EPYC, Intel Xeon).", "HSE06 relaxation, with a search for lower states, in our DFT code, 7 runs (96 atoms): 151 to 728 s each on 8 vCPUs (AMD EPYC, Intel Xeon).", "HSE06 band edges of the host in our DFT code (16 atoms): 18 s on 16 vCPUs (AMD EPYC).", "HSE06 relaxation of the host's own cell in our DFT code (16 atoms): 50 s on 8 vCPUs (AMD EPYC).", "HSE06 band edges of the host in our DFT code (16 atoms): 128 s on 8 vCPUs (Intel Xeon).", "DD-RSH-CAM single point, with a search for lower states, in our DFT code, 2 runs (96 atoms): 243 to 363 s each on 8 vCPUs (AMD EPYC, Intel Xeon).", "DD-RSH-CAM relaxation, with a search for lower states, in our DFT code, 7 runs (96 atoms): 151 to 1,241 s each on 8 vCPUs (AMD EPYC, Intel Xeon).", "DD-RSH-CAM band edges of the host in our DFT code (16 atoms): 27 s on 16 vCPUs (AMD EPYC).", "DD-RSH-CAM relaxation of the host's own cell in our DFT code (16 atoms): 93 s on 8 vCPUs (AMD EPYC).", "DD-RSH-CAM band edges of the host in our DFT code (16 atoms): 83 s on 8 vCPUs (AMD EPYC).", "HSE06 single point of a reference in our DFT code, 2 runs (4 to 12 atoms): 19 to 26 s each on 8 vCPUs (AMD EPYC).", "r²SCAN single point, with a search for lower states, in our DFT code, 4 runs (96 atoms): 30 to 170 s each on 8 vCPUs (AMD EPYC, Intel Xeon).", "r²SCAN single point of a reference in our DFT code, 2 runs (4 to 12 atoms): 3 to 4 s each on 8 vCPUs (AMD EPYC).", "G₀W₀ of the host in our DFT code (16 atoms): 20 s on 16 vCPUs (AMD EPYC).", "G₀W₀ of a doped supercell in our DFT code (96 atoms): 39 s on 16 vCPUs (AMD EPYC)."]}